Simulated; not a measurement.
{"material": "amorphous Si₉₂B₈ oxynitride with 91% N", "family": "silicate glasses and oxynitrides", "design": {"base": "Si", "second": "B", "second_percent": 8, "third": null, "third_percent": 0, "fourth": null, "fourth_percent": 0, "nitrogen": 91}, "nominal_atomic_percent": {"B": 3.41, "N": 52.23, "O": 5.17, "Si": 39.2}, "method": "One cell of this glass, which learned potentials quenched from the melt and DFT then relaxed. One cell's values scatter about the glass's. Springs kept the hot anions from pairing. So fast a quench leaves more disorder than a real glass has, and the composition may really crystallise or unmix. VASP then calculated the cells in r²SCAN+rVV10 at one k-point, without spin. A cell counts as relaxed if no force is over 0.15 eV/Å. A learned potential proposes how the ions follow a strain or a field, and directions in which it slides are pinned. That can leave one cell's modulus a fifth too high. The moduli are Voigt's averages, an upper bound. Neighbours are counted within 1.32 times the cation's usual distance to its three nearest anions, and their means are over the cations. The mean bond length averages each kind of bond's median. The formation energy is from the elements' crystals and molecules, whose runs had their own cutoff and k-meshes, with no correction. The electrons' responses are plain r²SCAN's. The spectrum is of independent electrons on a finer mesh, with the empty bands raised by HSE06's shift. Tauc's line is fitted where α is 30,000 to 200,000 per cm, and no gap is given where it ends well below the cells' lowest transitions. The index is at 633 nm, from ε∞ in a finite field, with that spectrum's dispersion.", "check_against_measurements": {"summary": "Against measurements on dense films and bulk glasses of oxides and oxynitrides, this method's mean error, and its root-mean-square error in a change, were: density 1% low and 5% (45 cases); Young's modulus 18% low and 21% (29 cases); index 1% high and 3% (34 cases); dielectric constant κ 3% low and 37% (76 cases); Tauc gap 13% low and 23% (31 cases, and 1 with no value). Over amorphous materials of all sorts, they were 1% high and 2% for 50 bond lengths, and 1% high and 13% for 53 coordination numbers. No formation energy or thermal conductivity was compared.", "properties": {"density": {"bar": "met", "least_change_taken_as_resolved": "12%"}, "Young's modulus": {"bar": "missed, with an error in a change of 21% (23% among films), against a bar of 11% and 64% for predicting no change", "least_change_taken_as_resolved": "26%"}, "refractive index": {"bar": "missed, with an error in a change of 4.1% among films, against a bar of 3.5% and 19% for predicting no change", "least_change_taken_as_resolved": "7%"}, "dielectric constant κ": {"bar": "missed, with an error in a change of 37% (45% among films), against a bar of 15% and 90% for predicting no change", "least_change_taken_as_resolved": "57%"}, "Tauc gap": {"bar": "missed, with an error in a change of 23%, against a bar of 9% and 39% for predicting no change", "least_change_taken_as_resolved": "26%"}, "mean bond length": {"bar": "missed, with an error in a change of 2.7% among films, against a bar of 2% and 22% for predicting no change", "least_change_taken_as_resolved": "4%"}, "mean coordination number": {"bar": "missed, with an error in a change of 13% (15% among films), against a bar of 10% and 69% for predicting no change", "least_change_taken_as_resolved": "17%"}}}, "atoms_in_the_cell": {"B": 3, "N": 53, "O": 5, "Si": 40}, "density_g_per_cm3": 2.944, "youngs_modulus_gpa": 238.466, "mean_coordination": 3.93, "mean_bond_length_angstrom": 1.721, "formation_energy_ev_per_atom": -1.15, "bulk_modulus_gpa": 160.201, "shear_modulus_gpa": 95.241, "failures": [], "structure_from_the_learned_potential": {"cubic_cell_side_angstrom": 10.368, "positions_angstrom": {"B": [[4.595, 6.673, 8.151], [0.537, 8.287, 4.881], [2.379, 1.531, 1.715]], "N": [[1.4, 4.434, 6.377], [5.044, 2.845, 9.28], [0.867, 9.642, 5.348], [2.197, 2.926, 8.791], [8.157, 6.224, 4.523], [8.889, 0.614, 5.73], [2.783, 6.512, 4.913], [6.311, 4.68, 1.026], [5.813, 9.369, 7.255], [0.973, 1.401, 6.753], [0.09, 9.419, 0.88], [1.75, 2.797, 1.274], [8.857, 3.922, 0.027], [7.834, 3.601, 2.915], [8.739, 9.561, 9.041], [9.743, 3.267, 7.942], [2.057, 7.966, 10.235], [2.342, 0.537, 0.619], [3.727, 4.298, 0.495], [9.831, 0.616, 3.271], [8.179, 7.813, 6.95], [4.282, 7.85, 8.925], [4.297, 5.237, 8.27], [7.031, 0.936, 4.072], [4.388, 9.928, 4.771], [5.868, 2.026, 1.475], [3.031, 9.608, 7.272], [8.248, 3.357, 5.501], [2.718, 8.726, 2.521], [1.014, 2.308, 4.461], [6.681, 7.151, 2.17], [1.001, 9.432, 8.461], [1.763, 5.862, 2.264], [0.304, 7.244, 5.887], [4.874, 4.442, 5.711], [3.004, 1.164, 2.958], [1.095, 5.199, 10.213], [9.688, 6.799, 9.334], [1.992, 6.871, 7.926], [6.573, 8.419, 4.782], [9.224, 5.744, 1.656], [2.754, 3.93, 3.97], [5.311, 9.864, 2.473], [10.244, 4.78, 3.967], [5.922, 10.164, 9.935], [6.943, 4.18, 7.768], [5.584, 6.748, 7.01], [7.878, 0.218, 1.118], [6.137, 1.926, 6.589], [8.452, 8.923, 3.218], [7.658, 1.781, 9.044], [0.53, 7.641, 3.525], [10.333, 1.404, 9.787]], "O": [[9.189, 5.447, 6.838], [3.596, 1.963, 5.589], [6.937, 7.741, 9.25], [5.396, 2.773, 3.957], [4.626, 5.602, 3.148]], "Si": [[3.693, 9.98, 3.142], [2.593, 8.43, 8.584], [9.068, 6.764, 5.961], [5.736, 5.89, 2.045], [6.379, 2.599, 8.253], [7.48, 7.542, 3.557], [0.222, 0.932, 5.092], [10.28, 10.024, 9.596], [5.944, 9.819, 4.046], [8.582, 10.338, 4.161], [1.404, 10.162, 6.983], [0.1, 6.063, 2.833], [2.129, 4.543, 1.138], [1.155, 3.968, 4.708], [3.641, 3.916, 9.141], [1.816, 9.201, 1.02], [2.682, 2.241, 4.222], [8.58, 4.471, 4.231], [1.051, 3.0, 7.43], [3.802, 5.148, 4.51], [9.29, 9.952, 1.995], [9.16, 2.576, 9.367], [6.116, 0.286, 1.213], [1.132, 6.744, 9.419], [7.625, 1.744, 5.647], [4.404, 9.779, 6.431], [1.631, 6.234, 6.367], [8.029, 4.452, 1.428], [5.675, 8.783, 8.976], [5.587, 5.07, 7.12], [1.57, 1.927, 10.139], [7.619, 0.22, 9.76], [8.482, 7.891, 8.678], [9.771, 5.407, 0.024], [5.011, 2.758, 5.538], [2.192, 7.215, 3.297], [6.569, 8.037, 6.456], [6.613, 2.362, 2.993], [8.523, 4.051, 7.073], [5.238, 3.376, 0.564]]}}, "structure_relaxed_by_dft": {"cubic_cell_side_angstrom": 10.371, "positions_angstrom": {"B": [[4.584, 6.681, 8.159], [0.546, 8.293, 4.875], [2.387, 1.527, 1.715]], "N": [[1.391, 4.437, 6.373], [5.043, 2.844, 9.28], [0.883, 9.646, 5.345], [2.194, 2.926, 8.794], [8.16, 6.227, 4.535], [8.892, 0.62, 5.728], [2.779, 6.51, 4.911], [6.32, 4.68, 1.026], [5.815, 9.383, 7.256], [0.974, 1.411, 6.747], [0.095, 9.423, 0.885], [1.754, 2.793, 1.272], [8.857, 3.913, 0.034], [7.836, 3.603, 2.928], [8.744, 9.561, 9.05], [9.746, 3.275, 7.947], [2.05, 7.958, 10.231], [2.348, 0.534, 0.613], [3.735, 4.296, 0.496], [9.825, 0.626, 3.276], [8.184, 7.828, 6.957], [4.276, 7.862, 8.925], [4.29, 5.241, 8.278], [7.027, 0.943, 4.072], [4.391, 9.916, 4.77], [5.879, 2.028, 1.475], [3.024, 9.61, 7.268], [8.259, 3.36, 5.514], [2.731, 8.722, 2.512], [1.014, 2.301, 4.451], [6.683, 7.143, 2.19], [1.017, 9.458, 8.479], [1.766, 5.861, 2.258], [0.305, 7.253, 5.88], [4.873, 4.443, 5.718], [3.014, 1.159, 2.958], [1.092, 5.193, 10.221], [9.689, 6.795, 9.341], [1.984, 6.872, 7.924], [6.585, 8.431, 4.792], [9.233, 5.739, 1.656], [2.754, 3.93, 3.977], [5.319, 9.865, 2.475], [10.247, 4.778, 3.961], [5.921, 10.168, 9.94], [6.944, 4.188, 7.782], [5.583, 6.755, 7.014], [7.882, 0.212, 1.12], [6.136, 1.929, 6.592], [8.463, 8.923, 3.221], [7.663, 1.776, 9.036], [0.542, 7.649, 3.519], [10.332, 1.408, 9.794]], "O": [[9.193, 5.458, 6.842], [3.599, 1.956, 5.588], [6.932, 7.748, 9.249], [5.392, 2.776, 3.957], [4.616, 5.604, 3.147]], "Si": [[3.701, 9.976, 3.143], [2.591, 8.434, 8.579], [9.071, 6.778, 5.971], [5.734, 5.886, 2.044], [6.382, 2.597, 8.255], [7.486, 7.548, 3.568], [0.219, 0.925, 5.072], [10.283, 10.03, 9.605], [5.952, 9.822, 4.05], [8.57, 10.343, 4.167], [1.397, 10.177, 6.987], [0.104, 6.068, 2.833], [2.136, 4.541, 1.14], [1.151, 3.962, 4.7], [3.639, 3.912, 9.143], [1.821, 9.194, 1.017], [2.684, 2.238, 4.219], [8.585, 4.478, 4.243], [1.046, 3.003, 7.429], [3.804, 5.15, 4.516], [9.297, 9.958, 1.997], [9.16, 2.577, 9.367], [6.122, 0.285, 1.216], [1.134, 6.735, 9.423], [7.627, 1.75, 5.655], [4.398, 9.772, 6.43], [1.625, 6.234, 6.362], [8.031, 4.449, 1.439], [5.67, 8.795, 8.971], [5.586, 5.079, 7.129], [1.568, 1.923, 10.14], [7.623, 0.218, 9.761], [8.483, 7.893, 8.686], [9.77, 5.401, 0.025], [5.013, 2.759, 5.54], [2.199, 7.213, 3.291], [6.569, 8.043, 6.462], [6.614, 2.372, 2.995], [8.525, 4.064, 7.084], [5.252, 3.377, 0.561]]}}, "run_times": ["melt and quench on the learned potential PET-MAD-S 1.6, 2 runs (101 atoms): 3,830 to 3,901 s each on 4 vCPUs (AMD EPYC).", "r²SCAN+rVV10 relaxation in VASP, 6 runs (99 to 103 atoms): 183 to 638 s each on 16 vCPUs (AMD EPYC, Intel Xeon).", "r²SCAN response to a field in VASP, 3 runs (99 to 103 atoms): 430 to 1,453 s each on 16 vCPUs (AMD EPYC, Intel Xeon).", "r²SCAN+rVV10 force constants in VASP, 3 runs (99 to 103 atoms): 530 to 548 s each on 16 vCPUs (AMD EPYC).", "r²SCAN+rVV10 elastic constants in VASP, 6 runs (99 to 103 atoms): 567 to 1,133 s each on 16 vCPUs (AMD EPYC).", "HSE06 levels in VASP, 4 runs (99 to 103 atoms): 83 to 512 s each on 16 vCPUs (AMD EPYC, Intel Xeon).", "r²SCAN optical spectrum in VASP, 4 runs (99 to 103 atoms): 350 to 686 s each on 16 vCPUs (AMD EPYC, Intel Xeon).", "melt and quench on the learned potential PET-MAD-S 1.6 (with VASP's single points, to correct its pressure), 4 runs (99 to 103 atoms): 4,778 to 8,106 s each on 4 vCPUs (AMD EPYC, Intel Xeon).", "r²SCAN response to a field in VASP, with no result: 245 s on 16 vCPUs (AMD EPYC)."]}